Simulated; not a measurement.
{"formula": "NaNpP2O7", "space_group": "C2", "property": "electric field gradients and quadrupole couplings", "method": {"name": "r²SCAN+U (U = 1 eV on Np)", "program": "dft", "known_error": "In our tests on 74 crystals, none a known magnet or with a U, 83 quadrupole couplings lay typically 10% from the measured ones, but small ones can be far off, and in four salts with nearly degenerate d orbitals Fe's Mössbauer splittings were mostly 1.6 to 3 times too large."}, "notes": ["The gradients are for atoms at rest. Vzz is the tensor's principal value of largest size. A coupling is the size of eQVzz/h, for the isotope's tabulated quadrupole moment Q (Stone, IAEA, INDC(NDS)-0833, 2021). A site's number counts its element's sites in the structure's order.", "Spin–orbit coupling is left out, which can move the gradients at and beside Np. In our tests it moved some heavy elements' by next to nothing, and Bi's in Bi₂Se₃ by over half.", "The gradients are those of the magnetic state, whose order, uneven filling of the orbitals or slight distortion can give a site a gradient or an asymmetry that the structure's symmetry forbids. Where it makes a site's atoms differ, the largest is given. An NQR line leaves out the hyperfine field of that order, which would split it.", "The remaining notes are on the crystal's structure and ground state.", "The ground state's moments on neptunium are the spins alone, without the orbital moments that spin–orbit coupling brings. The real moments on neptunium, and their order, may be quite different, or they may vanish.", "With spin–orbit coupling a gap in r²SCAN+U is usually too narrow, so it needn't be nearer the real one than the gap without.", "r²SCAN+U can choose the wrong magnetic order, or give one to a crystal that really has none."], "caution": "The crystal's structure or ground state is in some doubt; see the notes after the results.", "values": {"sites": {"Na": {"Vzz_1e21_V_per_m2": 1.4, "asymmetry": 0.17, "Vzz_axis": "at 83° to its shortest bond (to O)", "isotope": "23Na", "quadrupole_coupling_size_MHz": 3.51, "highest_NQR_line_MHz": 1.77}, "Np": {"Vzz_1e21_V_per_m2": null}, "P": {"Vzz_1e21_V_per_m2": 6.06, "asymmetry": 0.08}, "O1": {"Vzz_1e21_V_per_m2": 14.6, "asymmetry": 0.23, "isotope": "17O", "quadrupole_coupling_size_MHz": 9.01, "highest_NQR_line_MHz": 2.68}, "O2": {"Vzz_1e21_V_per_m2": 8.77, "asymmetry": 0.15, "isotope": "17O", "quadrupole_coupling_size_MHz": 5.43, "highest_NQR_line_MHz": 1.62}, "O3": {"Vzz_1e21_V_per_m2": 8.73, "asymmetry": 0.3, "isotope": "17O", "quadrupole_coupling_size_MHz": 5.4, "highest_NQR_line_MHz": 1.59}, "O4": {"Vzz_1e21_V_per_m2": 8.8, "asymmetry": 0.17, "isotope": "17O", "quadrupole_coupling_size_MHz": 5.45, "highest_NQR_line_MHz": 1.62}}}, "structure": {"cell": {"a": 7.041, "b": 9.421, "c": 4.773, "beta": 101.91}, "sites": [["Na", "2a", 0, 0, 0], ["Np", "2a", 0, 0.617, 0], ["P", "4c", 0.2037, 0.296, 0.4225], ["O", "2b", 0, 0.2522, 0.5], ["O", "4c", 0.1521, 0.8098, 0.2944], ["O", "4c", 0.1824, 0.4342, 0.2566], ["O", "4c", 0.2454, 0.1695, 0.2448]], "relaxed_in": "r²SCAN+U (U = 1 eV on Np)", "starting_structure": "a calculated one from the Alexandria database"}, "ground_state": {"method": "r²SCAN+U", "program": "dft", "energy_above_hull_meV_per_atom": 62, "magnetic_order": "ferromagnetic", "kind_of_order_is_decided_in_this_method": false}, "notes_on_the_results": {"notes": ["In 10²¹ V/m², Vzz comes out as −30.6 (asymmetry 0.79) at Np. That isn't given as a value, since the f shell may be partly filled, and this calculation can't be relied on for which of its orbitals are filled.", "The remaining notes are on the crystal's structure and ground state.", "The magnetic order is undecided, since the lowest states are too close to rank with confidence.", "The gap depends on the order: in r²SCAN+U and on the same k-points, another state, with opposed spins and no net moment, has a gap that is 0.11 eV wider.", "The electrons with a U may settle in several states, and this is the lowest that a search found in this cell."]}, "run_times": {"this_property": ["r²SCAN+U single point with electric field gradients (11 atoms, 288 k-points, spin-polarised): 49 s on 16 vCPUs (Intel Xeon)."]}}